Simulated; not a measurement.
{"molecule": "C6H5Cl", "what": "The cross section and rate for the ionisation of chlorobenzene by electrons, with its polarisability, in the gas", "formula": "C6H5Cl", "smiles": "Clc1ccccc1", "about": "Each species is calculated as one molecule in vacuum, in its lowest form found. Molecules are chosen to fill series, and some have never been made.", "series": ["The ions of the benzenes PhX, in the gas"], "method": {"structure": "The lowest form found of the neutral, a singlet, from starts that the learned potential OrbMol-v2 proposed. It was relaxed in ωB97X-D3(BJ), in PySCF.", "cross_section": "The binary-encounter-Bethe (BEB) model of Kim and Rudd (Phys. Rev. A 50, 3954), a formula with no fitted constant, on the binding and kinetic energies of Hartree–Fock orbitals from PySCF 2.15.1. Those are in def2-TZVP. The level with the largest share (99%) of the orbital that ωB97X-D3(BJ)'s ion lacks is moved to ωB97M-V's vertical ionisation energy, as is any that lies above that, and the others keep Hartree–Fock's energies, which are often too deep. The rates depend strongly on those levels, so they're rougher than the peak. It's the total over all the ions that a collision gives, but leaves out excitation followed by autoionisation. Orbitals of like energies are listed together. Atoms beyond Ne have that basis uncontracted, and SBKJC core potentials, after Huo and Kim (Chem. Phys. Lett. 319, 576). Ionisation from those cores is left out.", "on_G₀W₀'s_levels": "The same sum, on ωB97X-D3(BJ)'s orbitals in that basis, with their binding energies from PySCF's G₀W₀ (density-fitted, by analytic continuation), and with no level moved. Each estimates a band of the photoelectron spectrum, without spin–orbit coupling, though beyond about 20 eV a real band often breaks up into satellites. Levels that DFT puts deeper than 40 eV only keep DFT's energies, and are marked so. A level's make-up is Löwdin's, in the free atoms' orbitals.", "dipole_and_polarisability": "ωB97M-V without its VV10 term, in PySCF, with all electrons in x2c-TZVPPall and diffuse functions. The polarisability is the electronic part alone, from the dipole in small static fields."}, "checks_against_measurements": ["On 13 measured peak cross sections of main-group molecules (etchants, CO2 and halides of Si, Ga, Ge and Sn), BEB on Hartree–Fock's levels is off by a mean of 1.54 Å² (20.6%), and it misses the limits that were set beforehand (20% in values, 50% in their differences, and 85% of those with the right sign). Its mean signed error is -9.8%, and its largest is 3.71 Å². Its differences between related molecules are 38% off, and 10 of the 11 that are clearly not zero have the right sign. On those 13, BEB on G₀W₀'s levels is off by 22.7%, and misses the limits too. On 7 more (alcohols, oxides of nitrogen and C2H2), which are too few to judge, the two are off by 12.5% and 20.6%, or 16.1% and 19.5% with a rough value for SiMe4.", "The rates, and the cross sections away from the peak, aren't checked.", "On 240 measured photoelectron bands up to 20 eV, of 50 small closed-shell molecules with no metal (matched in order), G₀W₀ is off by a mean of 0.24 eV (1.6%) and at most 1.0 eV, which passes the limit of 3% that was set beforehand. On 58 measured first bands of closed shells, many with heavy atoms, G₀W₀ is off by a mean of 0.15 eV (1.3%) and at most 0.5 eV, which passes the limit of 3% that was set beforehand. Radicals' aren't checked.", "On 16 measured polarisabilities (of hydrides, halides, three metallocenes and OsO4), ωB97M-V is off by a mean of 0.31 Å³ (3.6%), which passes the limit of 6% that was set beforehand, as do its trends. Its mean signed error is -2.2%, and its largest is 0.93 Å³. Its differences between related molecules are 11% off, and 23 of the 23 that are clearly not zero have the right sign."], "vertical_ionisation_energy_eV": {"ωB97M-V": 9.12, "PBE0-D3(BJ)": 9.02, "r²SCAN-D4": 8.94, "B2GP-PLYP-D3(BJ)": 9.15, "CCSD(T)": 9.26}, "Hartree–Fock_orbitals_[binding_eV,kinetic_eV,electrons]": [[9.2, 29.6, 2, "moved to the ionisation energy"], [9.6, 28.1, 2], [12.3, 27.3, 2], [12.8, 24.2, 2], [14.0, 36.9, 4], [14.9, 23.1, 2], [16.1, 32.0, 2], [16.4, 32.4, 2], [17.6, 33.7, 2], [17.7, 38.8, 2], [19.4, 26.3, 2], [22.3, 38.7, 2], [23.0, 39.0, 2], [27.1, 38.5, 2], [28.1, 42.5, 2], [30.5, 28.1, 2], [32.5, 33.2, 2], [306.3, 435.9, 12]], "BEB_cross_section_Å²": {"10 eV": 0.214, "12 eV": 0.89, "15 eV": 2.31, "20 eV": 5.4, "30 eV": 10.1, "50 eV": 14.2, "70 eV": 15.1, "100 eV": 14.7, "200 eV": 11.6, "500 eV": 6.78, "1000 eV": 4.11}, "its_peak": {"eV": 74, "Å²": 15.1}, "BEB_rate_coefficient_for_Maxwellian_electrons_m³_per_s": {"kT = 2 eV": {"value": 4.5e-16, "with_the_methods'_highest_and_lowest_ionisation_energies": [4.3e-16, 4.8e-16]}, "kT = 3 eV": {"value": 3.3e-15, "with_the_methods'_highest_and_lowest_ionisation_energies": [3.2e-15, 3.5e-15]}, "kT = 5 eV": {"value": 2e-14, "with_the_methods'_highest_and_lowest_ionisation_energies": [2e-14, 2.1e-14]}, "kT = 10 eV": {"value": 1e-13, "with_the_methods'_highest_and_lowest_ionisation_energies": [1e-13, 1e-13]}}, "on_G₀W₀'s_levels": {"G₀W₀_levels_[binding_eV,kinetic_eV,electrons,make-up]": [[9.2, 31.2, 2, "73% C 2p, 25% Cl 3p"], [9.7, 30.2, 2, "98% C 2p"], [11.6, 28.2, 2, "88% Cl 3p"], [12.0, 24.9, 2, "57% Cl 3p, 41% C 2p"], [12.9, 37.5, 4, "64% C 2p, 24% H 1s"], [13.6, 24.4, 2, "80% C 2p"], [14.9, 33.1, 4, "64% C 2p"], [15.8, 38.9, 2, "91% C 2p"], [16.1, 34.6, 2, "34% H 1s, 32% C 2p"], [17.6, 26.6, 2, "56% C 2p, 23% H 1s"], [19.7, 39.2, 2, "48% C 2p, 27% C 2s"], [20.2, 39.5, 2, "53% C 2p, 29% C 2s"], [23.2, 39.9, 2, "45% C 2s, 28% C 2p"], [24.0, 43.3, 2, "59% C 2s, 28% C 2p"], [25.8, 29.7, 2, "35% C 2s, 33% Cl 3s"], [27.5, 31.8, 2, "55% C 2s, 25% Cl 3s"], [280.2, 435.4, 12, "99% C 1s", "DFT's"]], "BEB_cross_section_Å²": {"10 eV": 0.181, "12 eV": 0.867, "15 eV": 2.7, "20 eV": 6.39, "30 eV": 11.8, "50 eV": 16.1, "70 eV": 17.0, "100 eV": 16.4, "200 eV": 12.9, "500 eV": 7.47, "1000 eV": 4.51}, "its_peak": {"eV": 72, "Å²": 17.0}, "BEB_rate_coefficient_for_Maxwellian_electrons_m³_per_s": {"kT = 2 eV": 4.9e-16, "kT = 3 eV": 3.8e-15, "kT = 5 eV": 2.4e-14, "kT = 10 eV": 1.2e-13}, "agreement": "Its first level, at 9.19 eV, is 1% above ωB97M-V's vertical ionisation energy. Its peak is 12% above that on Hartree–Fock's levels, and its rate at kT = 3 eV is 13% above theirs."}, "in_ωB97M-V": {"dipole_moment_D": 1.7, "mean_polarisability_Å³": 12.4}, "atoms_in_ωB97X-D3(BJ)_Å": "Cl 0.000 0.000 0.000; C -1.559 0.758 0.071; C -1.639 2.142 0.132; C -2.890 2.742 0.191; C -4.043 1.967 0.188; C -3.944 0.583 0.125; C -2.699 -0.031 0.067; H -0.733 2.734 0.133; H -2.961 3.823 0.240; H -5.017 2.441 0.234; H -4.840 -0.028 0.121; H -2.608 -1.109 0.018", "run_times": ["ωB97X-D3(BJ) relaxations of a neutral species, with its vibrations, and its single points in four functionals and with spin–orbit coupling, and its ions at that structure, its Hartree–Fock orbitals and its dipole in small fields, in PySCF (12 atoms): 784 s on 8 vCPUs (AMD EPYC).", "ωB97X-D3(BJ) single points of a neutral and its cation, with the neutral's Hartree–Fock orbitals and G0W0 levels, in PySCF (12 atoms): 68 s on 4 vCPUs (AMD EPYC)."]}